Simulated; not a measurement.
{"formula": "YPd2Bi", "space_group": "Pmmn", "property": "band gap", "method": {"name": "HSE06, without phonons or spin–orbit coupling, but for the values that name the coupling", "program": "dft", "known_error": "In our tests HSE06 closed several narrow gaps, of up to 0.3 eV, and an optical one of 0.75 eV. A zero can also be false where the real crystal has a lower symmetry."}, "structure": {"origin_choice": 2, "cell": {"a": 4.973, "b": 6.489, "c": 5.075}, "sites": [["Y", "2a", 0.25, 0.25, 0.2129], ["Pd", "4e", 0.25, 0.0058, 0.687], ["Bi", "2b", 0.25, 0.75, 0.2186]], "relaxed_in": "r²SCAN", "starting_structure": "a calculated one from the Alexandria database"}, "values": {"band_gap_eV": 0.0, "band_gap_with_spin_orbit_eV": 0.0}, "ground_state": {"method": "r²SCAN", "program": "dft", "energy_above_hull_meV_per_atom": 99, "band_gap_eV": 0.0, "band_gap_with_spin_orbit_eV": 0.0, "magnetic_order": "none"}, "notes_on_the_results": {"notes": ["When HSE06 is made self-consistent with spin–orbit coupling, there is still no gap."]}, "run_times": {"this_property": ["HSE06 single point with band energies (8 atoms, 108 k-points, bands at 12 k-points): 30 s on 16 vCPUs (Intel Xeon).", "r²SCAN+SOC single point with band energies (8 atoms, 160 k-points, with a search for the band edges over many further k-points): 22 s on 16 vCPUs (Intel Xeon).", "HSE06+SOC single point with band energies (8 atoms, 108 k-points, bands at 3 k-points): 2.2 min on 32 vCPUs (Intel Xeon).", "Together these used 85 vCPU-minutes."]}}